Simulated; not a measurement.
{"formula": "Hf7TiO16", "space_group": "P1", "property": "point defect", "of": {"defect": "O vacancy", "site": ["O", "1a", 0.3646, 0.1249, 0.3001]}, "method": {"name": "HSE06 supercell at one k-point, with the atoms held where r²SCAN left them after a search in PBEsol, and corrected for its size", "program": "VASP 6.6.1, with our DFT code for the band gap and the permittivities, and pydefect 0.10.1 for the correction", "known_error": "Seven anion vacancies' levels were 0.5 eV from measured ones on average."}, "notes": ["VASP then ran HSE06 on three of the defect's structures and on the perfect cell, with the atoms held. Those are the states that were stable in r²SCAN or might become so, and the hybrid hasn't tested any other charge. The valence-band top is the perfect cell's highest level, moved by r²SCAN's step from its k-point to the true top, and the gap of 4.7 eV is HSE06's by our DFT code. These values leave out spin–orbit coupling, which hardly changes the ground state's gap.", "The remaining notes are on the crystal's structure and ground state.", "In a wide-gap oxide of Ti, V, Nb, Ta, Mo or W, the gap in r²SCAN is typically 0 to 15% below the measured edge of absorption, by our tests."], "caution": "Some of these results are doubtful; see the notes after them.", "structure": {"cell": {"a": 7.06, "b": 7.124, "c": 7.235, "alpha": 118.87, "beta": 119.17, "gamma": 90.49}, "sites": [["Hf", "1a", 0, 0, 0], ["Hf", "1a", 0.0075, 0.5163, 0.0634], ["Hf", "1a", 0.0269, 0.5351, 0.5632], ["Hf", "1a", 0.4781, 0.4805, 0.4979], ["Hf", "1a", 0.4913, 0.5043, 0.9958], ["Hf", "1a", 0.5164, 0.0303, 0.5565], ["Hf", "1a", 0.9709, 0.9864, 0.4948], ["Ti", "1a", 0.5167, 0.0335, 0.071], ["O", "1a", 0.0901, 0.3517, 0.2545], ["O", "1a", 0.1578, 0.5201, 0.8902], ["O", "1a", 0.1704, 0.915, 0.8098], ["O", "1a", 0.2937, 0.1664, 0.6597], ["O", "1a", 0.3516, 0.706, 0.3921], ["O", "1a", 0.3646, 0.1249, 0.3001], ["O", "1a", 0.3793, 0.6273, 0.7487], ["O", "1a", 0.4819, 0.3355, 0.1593], ["O", "1a", 0.5891, 0.8594, 0.2433], ["O", "1a", 0.6491, 0.0246, 0.9026], ["O", "1a", 0.6568, 0.4096, 0.7998], ["O", "1a", 0.8001, 0.6686, 0.6678], ["O", "1a", 0.8363, 0.2129, 0.3938], ["O", "1a", 0.8638, 0.6293, 0.3029], ["O", "1a", 0.8755, 0.1294, 0.7555], ["O", "1a", 0.9851, 0.8443, 0.1669]], "relaxed_in": "r²SCAN", "starting_structure": "an ordered model of a disordered alloy, made by putting other elements into a structure from the Materials Project or the Crystallography Open Database and relaxing it with the learned potential PET-OMat"}, "values": {"host_band_gap_eV": 4.75, "stable_charges": [2, 1, 0], "further_charges_may_be_stable": true, "transition_levels": [{"charges": "+2/+1", "above_valence_band_eV": 3.61, "below_conduction_band_eV": 1.13}, {"charges": "+1/0", "above_valence_band_eV": 3.72, "below_conduction_band_eV": 1.03}]}, "ground_state": {"method": "r²SCAN", "program": "our DFT code", "energy_above_hull_meV_per_atom": 38, "magnetic_order": "none"}, "notes_on_the_results": {"notes": ["Charges from +2 to 0 were calculated, in a supercell of 96 atoms whose images lie 10.1 Å apart. There, at one mean-value k-point, away from Γ, VASP relaxed eight defect structures with PBEsol, and then, with r²SCAN, the best at each charge that the defect held. A relaxation stops, often at its first step in the second functional, once it is predicted to gain under 4 meV more in the first or 8 meV in the second, and that gain is counted. One that runs out of steps may have up to 50 meV left. The size correction (after Kumagai and Oba) uses a static permittivity of 22 to 30 by axis. Of three sites it is on the one that is lowest at a charge of +2, by 0.27 and 0.45 eV in PBEsol. Its other charges were started only there, and on another site its levels may differ. Of the 16 sites that O has, only three were calculated.", "As the Fermi level rises through the gap, the defect's charge goes from +2 to +1, then 0. (+2/+1) lies 3.61 eV above the valence-band top and 1.13 eV below the conduction-band bottom. (+1/0) lies 3.72 eV above the valence-band top and 1.03 eV below the conduction-band bottom. No negative state was found to be stable in the gap.", "Counting from the valence-band top, the study from r²SCAN's energies, in the same gap, has (+2/+1) at 3.51 eV; (+1/0) at 3.66 eV.", "At a charge of +2, its 3 nearest Hf (at first 2.08 to 2.19 Å away) move about 0.25 Å outwards, its nearest Ti (at first 2.24 Å away) moves about 0.1 Å outwards, and its 3 nearest O (at first 2.49 to 2.53 Å away) move about 0.2 Å inwards. At a charge of +1, with one unpaired electron and 66% of the atoms' spin on one Ti and one Hf, its 3 nearest Hf (at first 2.08 to 2.19 Å away) move about 0.15 Å outwards, its nearest Ti (at first 2.24 Å away) moves by under 0.05 Å on average, and its 3 nearest O (at first 2.49 to 2.53 Å away) move about 0.1 Å inwards. At a charge of 0, its 3 nearest Hf (at first 2.08 to 2.19 Å away) move by under 0.05 Å on average, its nearest Ti (at first 2.24 Å away) moves about 0.1 Å inwards, and its 3 nearest O (at first 2.49 to 2.53 Å away) move about 0.05 Å inwards.", "No run was made at a negative charge, since the search stops where PBEsol shows no level of the defect's own for more electrons, so such a state isn't ruled out.", "The charge +1 is stable by only 0.06 eV, which is within this method's error, so it may not be stable at all. In such a compound of Ti, HSE06's gap may be too wide as well as too narrow, and the levels' depths err with it."]}, "run_times": {"this_property": ["Our DFT code, r²SCAN single point (24 atoms, 48 k-points): 14 s on 16 vCPUs (AMD EPYC).", "Our DFT code, HSE06 single point with band energies (24 atoms, 3×3×3 k-mesh, bands at 2 k-points): 3.2 min on 16 vCPUs (AMD EPYC).", "Our DFT code, r²SCAN single point with band energies (24 atoms, 4×4×4 k-mesh, bands at 4 k-points): 16 s on 16 vCPUs (AMD EPYC).", "Our DFT code, r²SCAN DFPT Γ-point phonons, permittivity and Born charges with their ground state (24 atoms, 48 k-points, further k-points of its own for the field's response): 3.3 min on 16 vCPUs (AMD EPYC).", "pydefect, finite-size charge corrections, 10 runs: 2 to 4 s each on 4 vCPUs (AMD EPYC), summing to 27 s.", "Its runs, timed or not, include those on the perfect crystal, and the semilocal search for the defect's structures."]}}